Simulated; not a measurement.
{"formula": "RbCaZnCl5", "space_group": "C2/c", "property": "refractive index and optical absorption", "method": {"name": "r²SCAN+rVV10 by independent particles, moved to HSE06's gap, without excitons, local fields, phonons or spin–orbit coupling", "program": "dft", "known_error": "In our tests on 54 crystals with direct gaps over 1.2 eV, it missed the refractive index measured below the gap by 3% on average, while Abbe numbers were about a quarter too high, and absorption near the edge was often only half the measured."}, "notes": ["The onsets rest on HSE06's gap, which is too narrow in such halides, and leave out excitons, which lower a real edge and so take back part of that error. In our tests on five, that gap lay from 1.5 eV under the measured edge of absorption to 0.3 above it.", "The remaining notes are on the crystal's structure and ground state.", "The gap of a halide in r²SCAN+rVV10 is typically 25 to 35% too narrow, by our tests."], "values": {"refractive_index_at_long_wavelengths": 1.64, "electronic_permittivity": 2.68, "refractive_index_at_589_nm": 1.66, "refractive_index_at_589_nm_by_polarisation": {"at 13° from a": 1.65, "along b": 1.66, "at 10° from c": 1.66}, "birefringence_at_long_wavelengths": 0.018, "birefringence_at_589_nm": 0.019, "abbe_number": 46, "onset_of_direct_absorption_at_1_per_μm_eV": 6.29, "onset_above_band_gap_eV": 0.06, "onset_of_direct_absorption_at_10_per_μm_eV": 6.88, "direct_absorption_at_589_nm_per_μm": 0, "efficiency_of_an_ideal_solar_cell_0.5_μm_thick_by_direct_absorption_percent": 0.0}, "structure": {"cell": {"a": 8.867, "b": 11.939, "c": 9.561, "beta": 113.05}, "sites": [["Rb", "4e", 0, 0.3499, 0.25], ["Ca", "4a", 0, 0, 0], ["Zn", "4e", 0, 0.686, 0.25], ["Cl", "4e", 0, 0.0869, 0.25], ["Cl", "8f", 0.1157, 0.2094, 0.6209], ["Cl", "8f", 0.1808, 0.4244, 0.9357]], "relaxed_in": "r²SCAN+rVV10", "starting_structure": "a calculated one from the Alexandria database"}, "ground_state": {"method": "r²SCAN+rVV10", "program": "dft", "energy_above_hull_meV_per_atom": 17, "magnetic_order": "none"}, "notes_on_the_results": {"notes": ["Every transition is moved up by 0.89 eV, which makes the least direct gap 6.23 eV, as in HSE06. That is also its band gap.", "The transition across r²SCAN+rVV10's least direct gap, at Γ, is allowed: its Kane energy 2|p|²/m is 2.20 eV, as a mean over polarisations. Another strong transition lies only 0.10 eV higher, and isn't counted.", "Some polarisation reaches 1 per μm at 6.24 eV, and at 6.35 eV all of them do, a spread of 0.11 eV. The first polarisation lies at 46° from a and the last at 24° from c, 88° apart.", "Up to 13 eV, the mean ε₂, smoothed by 0.1 eV, has peaks of 3.0 at 8.4 eV, 3.7 at 9.8 eV and 3.5 at 10.7 eV."]}, "run_times": {"this_property": ["HSE06 single point with band energies (16 atoms, 18 k-points, bands at 4 k-points): 25 s on 16 vCPUs (Intel Xeon).", "r²SCAN+rVV10 single point with independent-particle optics (16 atoms, 45 k-points, 159 bands, k·p interpolation between the k-points): 2.1 min on 4 vCPUs (Intel Xeon).", "r²SCAN+rVV10 single point with independent-particle optics (16 atoms, 45 k-points, 1 k-point for the optics, 56 empty bands): 17 s on 16 vCPUs (Intel Xeon).", "Together these used 19 vCPU-minutes."]}}